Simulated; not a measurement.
{"formula": "La3PtIn", "space_group": "C2/m", "property": "optical response and colour of a metal", "method": {"name": "r²SCAN", "program": "dft", "known_error": "In our tests on 21 metals, its reflectance near 633 nm missed the measured one by 4 percentage points in the median, but by 19 to 28 in copper, TiN and AuAl₂, and in an earlier test by 38 in VN."}, "notes": ["The spectrum is that of independent particles, without local fields or spin–orbit coupling. The free electrons' damping isn't calculated, but taken as 0.1 eV. The transitions between bands are smeared by 0.1 eV, and their lifetimes, which would smooth peaks and dips, are left out.", "A reflectance is a flat surface's at normal incidence, and the colour is that of its mirror reflection in daylight. They and ε are means over polarisations. The film is free-standing and has that mean ε, and the sunlight is AM1.5G. The sphere is far smaller than the wavelength, and a value for a range is a mean over photon energy.", "r²SCAN misplaces the f levels of La, so the transitions from or to them are unreliable.", "The lowest plasmon is taken as the first energy at which ε₁ rises through zero with an ε₂ under 2, or under 5 if that zero is sharp. The strongest peak of energy loss can lie far higher. Over 8 eV ε₁ often grazes zero, so the plasmon can be many eV wide, and another zero could have counted. Its energy hasn't been tested against measurement."], "structure": {"cell": {"a": 12.726, "b": 5.852, "c": 9.493, "beta": 113.7}, "sites": [["La", "4i", 0.109, 0, 0.2386], ["La", "4i", 0.1599, 0, 0.633], ["La", "4i", 0.3753, 0, 0.1037], ["Pt", "4i", 0.1321, 0, 0.9334], ["In", "4i", 0.3988, 0, 0.546]], "relaxed_in": "r²SCAN", "starting_structure": "a calculated one from the Alexandria database"}, "values": {"unscreened_plasma_energy_of_free_electrons_eV": 2.27, "least_unscreened_plasma_energy_over_polarisations_eV": 1.89, "polarisation_of_plasmon_and_onset": "in the direction in which the crystal conducts best", "lowest_plasmon_eV": 11.16, "interband_onset_eV": null, "reflectance_percent": {"450 nm": 50, "550 nm": 57, "633 nm": 60, "650 nm": 60}, "permittivity_at_633_nm": {"ε1": -5.7, "ε2": 19}, "interband_ε2": {"0.5 eV": 64, "0.75 eV": 45, "1 eV": 35, "1.25 eV": 31, "1.5 eV": 26, "2 eV": 18, "3 eV": 9.1, "5 eV": 7.0}, "plasmonic_quality_−ε1/ε2_at_633_nm": 0.31, "colour_CIELAB": {"L*": 80, "a*": 0, "b*": 7, "C*": 7}, "sunlight_absorbed_by_an_opaque_piece_percent": 42, "daylight_through_a_10_nm_film_percent": 29, "width_of_hyperbolic_range_eV": 0.0, "absorption_of_a_small_sphere_in_water_um2_per_um3": {"400 to 700 nm": 22, "700 to 1350 nm": 5.1}, "mean_interband_ε2_from_800_to_2500_nm": 38}, "ground_state": {"method": "r²SCAN", "program": "dft", "energy_above_hull_meV_per_atom": 70, "magnetic_order": "none"}, "notes_on_the_results": {"notes": ["The free electrons' plasma energy is 2.27 eV (2.5 along b, 2.4 at 24° from a and 1.9 at 48° from c). The plasmon is given for light polarised in the direction in which the crystal conducts best. That polarisation's ε₁ first rises through zero at 1.33 eV, but with an ε₂ of 24 that is too damped to count as a plasmon. The lowest zero that is sharp, or has little loss, is the plasmon at 11.16 eV.", "For light polarised in the direction in which the crystal conducts best, the ε₂ of the transitions between bands is already over 1 at 0.3 eV, the lowest energy that is looked at, so no onset is given. A clear window, in which it stays under 1 just above the plasmon, is looked for only where the plasmon lies under 5 eV.", "At 633 nm, depending on the polarisation, the reflectance runs from 55 to 64%, a contrast of 9 points.", "The absorption of a small sphere of it in water has no strong, clear peak between 0.5 and 5 eV, but rises to 74 μm² per μm³ by 5 eV. The sphere's plasmon needs ε₁ near −3.5 and a small ε₂.", "From 0.3 eV, the lowest energy that is looked at, to 1.65 eV, ε₁ is negative for one polarisation and positive for another, and that is the widest of several such stretches. But to count as hyperbolic it has to be larger in size than ε₂ in both, and no such range is 0.05 eV wide. Within that stretch it comes nearest at 0.80 eV, where ε is −13 + 41i along b and 17 + 44i nearly perpendicular to the bc plane."]}, "run_times": {"this_property": ["r²SCAN single point with independent-particle optics (10 atoms, 200 k-points, 100-point k-mesh for the optics, 234 bands, k·p interpolation between the k-points): 1.8 min on 16 vCPUs (Intel Xeon)."]}}